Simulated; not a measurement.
{"formula": "Np2O5", "space_group": "C2/c", "property": "a calculation that gave no result", "of": {"calculation": "harmonic phonons", "settings": {"functional": "r2SCAN", "listed": true}}, "method": {"name": "harmonic phonons, for the crystal as relaxed in r²SCAN", "program": "dft"}, "notes": ["The remaining notes are on the crystal's structure and ground state.", "A measured crystal that otherwise matches it is reported with a distortion to a lower symmetry, which the calculated one lacks.", "A partly filled 5f shell has several states in r²SCAN, and a calculation can end in one that is up to 0.1 eV per atom above the lowest, with another gap and another ranking of the magnetic orders.", "The ground state's moments on neptunium are the spins alone, without the orbital moments that spin–orbit coupling brings. The real moments on neptunium, and their order, may be quite different, or they may vanish.", "r²SCAN puts the filled 5f levels of neptunium too high and the empty ones too low, so the real gap may be much wider than r²SCAN's, as it was by 1.5 to 2 eV in our tests of three dioxides.", "With spin–orbit coupling a gap in r²SCAN is usually too narrow, so it needn't be nearer the real one than the gap without.", "r²SCAN can choose the wrong magnetic order, or give one to a crystal that really has none."], "caution": "The crystal's structure or ground state is in some doubt; see the notes after the results.", "structure": {"cell": {"a": 9.348, "b": 6.625, "c": 8.14, "beta": 116.15}, "sites": [["Np", "4a", 0, 0, 0], ["Np", "4e", 0, 0.459, 0.25], ["O", "4e", 0, 0.1007, 0.25], ["O", "8f", 0.0101, 0.294, 0.9669], ["O", "8f", 0.2226, 0.4639, 0.3558]], "relaxed_in": "r²SCAN", "starting_structure": "a measured one from the Crystallography Open Database"}, "ground_state": {"method": "r²SCAN", "program": "dft", "energy_above_hull_meV_per_atom": 0, "magnetic_order": "antiferromagnetic"}, "notes_on_the_results": {"notes": ["No spectrum is given, since one of its calculations didn't finish.", "The remaining notes are on the crystal's structure and ground state.", "The crystal's relaxation began in space group P2/c with 28 atoms in the primitive cell, and ended within 0.03 Å of the higher symmetry of space group C2/c.", "The ground state's band edges weren't searched for again with spin–orbit coupling, so its gap with that may be too wide."]}, "run_times": {"this_calculation": ["r²SCAN single point, with its SCF unconverged, 183 runs (spin-polarised): from 8.6 min (56 atoms, 32 k-points) to 4.5 h (112 atoms, 16 k-points) on 16 vCPUs, summing to 159 h.", "r²SCAN single point, 4 runs (56 atoms, 32 k-points, spin-polarised): 15 to 40 min each on 32 vCPUs, summing to 1.9 h.", "r²SCAN single point, unfinished (112 atoms, 16 k-points, spin-polarised): 5.0 h on 16 vCPUs (Intel Xeon).", "Together these used 2679 vCPU-hours."]}}